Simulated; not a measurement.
{"material": "amorphous SiO₂/largely crystalline HfO₂ with an oxide layer of 50% Ra and 50% Th", "family": "dipole layers between amorphous silica and largely crystalline hafnia", "design": {"dopant": "Ra", "codopant": "Th", "share": 50}, "added_cations_1e14_per_cm2": {"Ra": 3.63, "Th": 3.63}, "method": "Learned potentials made this structure. NEP89 quenched the two films, and PET-MAD relaxed them, and then, with every mass set to 25 u, melted the middle of the stack at 5000 K, held it at 3200 K for 4.5 ps, cooled it to 1400 K in 9 ps and then to 100 K, and relaxed it. r²SCAN at 500 eV (PAW, Γ point, dipole correction) then relaxed it for up to 12 steps, towards 0.12 eV/Å. Atoms tagged 0 stayed where the potentials put them, and those tagged 2 moved as one body. The undoped stacks' and crystalline oxides' values were calculated beforehand in the DFT code, with the same PAW files. A threshold shift is the vacuum step of a blank, which is the same stack with a layer of HfO₂, less this stack's.", "check_against_measurements": "This method missed its check: for six elements, differences between mean shifts were 0.32 V off, where 0.25 was allowed and predicting no change gives 0.44. That supports a large change's direction, and not its size. The other quantities are unchecked. No measured shift was compared for Ra. No measured shift was compared for Th.", "limits": "There is no silicon channel, gate metal or fixed charge, and the layer was put at the interface by hand. The potentials have no explicit long-range electrostatics. PET-MAD's energies favour large dipoles more than r²SCAN's do, so it probably exaggerates differences between layers. The slab's free faces can set its gap. The melt's height is fixed by an assumed volume for each oxide, which the added thickness mostly repeats.", "note": "This is one small glass. Its step scatters from glass to glass by 0.6 to 1.2 V, depending on the layer, so only the mean of many is a prediction. A state's shares are as the DFT code divides it among the atoms, and another division would give other shares.", "zero_of_the_shifts": "The blank only adds HfO₂ to HfO₂, which should shift nothing, yet its vacuum step lies 0.26 ± 0.05 V from that of the stack with no layer, for an unknown cause. So the zero of these shifts is unsure by about that much, and those from the blank were mostly more negative than the measured ones.", "threshold_shift_of_all_cells_V": {"mean": -0.759, "standard_error": 0.076, "cells": 128, "mean_from_the_stack_with_no_layer": -0.494}, "r2SCAN": {"vacuum_step_hafnia_less_silica_eV": -0.082, "slab_gap_eV": 3.166, "highest_filled_state_shares": {"O": 0.91, "Si": 0.0, "Hf": 0.06, "Th": 0.0, "Ra": 0.02}, "lowest_empty_state_shares": {"O": 0.41, "Si": 0.0, "Hf": 0.45, "Th": 0.01, "Ra": 0.13}, "threshold_shift_V": -0.652, "largest_force_left_eV_per_angstrom": 0.105, "dopants": {"Ra": {"effective_coordination_number": 6.38, "oxygen_bond_angstrom": 2.775, "share_of_its_oxygens_on_Si": 0.13, "share_of_its_oxygens_on_Hf": 1.0}, "Th": {"effective_coordination_number": 5.46, "oxygen_bond_angstrom": 2.326, "share_of_its_oxygens_on_Si": 0.57, "share_of_its_oxygens_on_Hf": 0.71}}, "Si_O_Si_bridges": 37, "oxygens_on_one_Si": 22, "O_O_bonds": 0}, "structure_from_the_learned_potentials": {"cell_angstrom": [10.5, 10.5, 30.0], "elements": "O O Si O O O O O O O Si O O O Si Si O O Si Si O O Si Si O O Si O Si Si O Si Si Si Si Si O Si Si O Si O Si O O O O O Si O O O O O O Si O O O O O O O Si O O Si O O O O O O Hf Hf Hf O O O Hf O O O O O Hf O O O Hf Hf Hf O O O Hf O O O O O Hf O O O O O O O Hf O O O O Hf O Hf O O Hf Hf O O O Hf O O O O O Hf O Hf Hf Hf Hf O Hf O O O Hf O Hf O Th O O O Ra Ra Ra O Th Th O Ra O Th O O O O O", "tags": "10100010110100101111011010000011100011111111101011110000100000100001011122112221211122111112122221211212212122121111121221112222222111121112222111111111111111111111", "positions_angstrom": [[9.061, 8.751, 10.098], [10.096, 2.97, 6.102], [0.12, 9.045, 10.621], [10.276, 7.886, 8.225], [8.275, 9.634, 7.582], [0.673, 5.413, 7.343], [8.495, 5.153, 10.28], [6.567, 9.819, 5.437], [0.635, 5.74, 9.692], [0.821, 1.719, 12.47], [7.968, 6.648, 6.451], [6.156, 5.517, 11.107], [10.433, 0.871, 7.646], [6.603, 4.826, 8.443], [2.167, 7.085, 16.107], [10.237, 1.318, 6.092], [1.494, 5.566, 12.279], [9.937, 3.872, 13.317], [9.923, 2.324, 12.96], [1.528, 4.791, 10.91], [8.426, 7.992, 5.595], [3.477, 1.852, 11.185], [7.122, 2.49, 11.906], [3.906, 7.888, 8.001], [2.399, 2.947, 16.039], [9.047, 0.356, 5.467], [1.273, 0.52, 8.477], [5.052, 3.951, 6.621], [8.095, 9.594, 5.969], [8.754, 8.41, 8.533], [2.81, 4.162, 10.17], [2.986, 8.284, 10.927], [3.167, 2.564, 9.793], [2.573, 0.771, 5.937], [4.541, 2.48, 7.072], [5.128, 10.182, 6.102], [1.368, 7.97, 10.509], [3.594, 3.0, 14.851], [0.134, 9.333, 13.749], [2.936, 9.645, 11.785], [6.941, 4.641, 10.003], [2.904, 0.928, 18.594], [6.549, 5.36, 12.713], [6.825, 3.057, 10.398], [0.28, 3.727, 10.864], [2.347, 10.496, 7.373], [6.878, 3.76, 12.899], [4.578, 6.407, 7.852], [9.863, 4.51, 9.824], [8.694, 2.007, 11.929], [5.258, 5.81, 13.576], [1.866, 1.912, 9.077], [7.896, 7.128, 8.02], [5.435, 1.147, 6.784], [3.135, 2.264, 6.276], [9.962, 4.317, 7.064], [9.153, 9.525, 14.478], [4.354, 2.448, 8.678], [2.32, 7.533, 7.762], [6.473, 6.124, 6.094], [8.878, 5.3, 6.341], [1.109, 0.936, 5.256], [3.863, 8.444, 9.533], [0.96, 6.769, 8.237], [9.624, 3.639, 8.511], [4.681, 8.892, 6.987], [5.628, 5.337, 7.244], [3.54, 7.079, 11.8], [3.78, 10.468, 5.178], [10.392, 9.434, 12.155], [4.415, 3.342, 18.206], [0.76, 10.238, 9.761], [5.768, 5.62, 22.812], [7.022, 2.118, 24.393], [2.562, 0.861, 12.652], [9.336, 1.966, 16.368], [8.491, 5.622, 22.998], [5.768, 2.119, 22.811], [5.73, 0.37, 24.768], [6.121, 3.124, 17.182], [5.729, 7.375, 24.767], [0.472, 4.536, 18.652], [1.804, 6.615, 20.161], [9.625, 7.253, 21.202], [0.476, 3.871, 24.759], [9.607, 7.371, 23.286], [8.412, 3.033, 17.857], [7.774, 8.267, 17.802], [8.673, 6.453, 16.048], [4.272, 1.971, 19.685], [8.838, 5.055, 17.502], [7.025, 9.117, 24.393], [6.826, 7.253, 20.58], [3.243, 2.122, 23.007], [5.771, 9.116, 22.81], [9.605, 3.871, 23.285], [0.476, 0.37, 24.76], [4.229, 7.676, 21.214], [8.492, 9.12, 22.999], [3.918, 3.41, 20.947], [8.388, 0.169, 16.892], [4.355, 7.374, 23.297], [0.442, 7.842, 14.287], [8.172, 7.369, 24.816], [2.917, 3.871, 24.819], [4.98, 3.35, 15.56], [5.729, 3.873, 24.768], [8.83, 6.013, 19.289], [8.17, 3.871, 24.812], [1.767, 9.12, 24.393], [9.355, 4.18, 21.192], [0.475, 7.371, 24.76], [6.811, 4.982, 17.35], [6.666, 4.002, 20.243], [7.581, 5.426, 21.028], [9.437, 1.604, 14.37], [0.219, 5.63, 20.42], [0.518, 5.615, 22.803], [6.073, 1.383, 18.485], [1.769, 5.618, 24.392], [7.024, 5.621, 24.393], [4.52, 0.281, 21.026], [7.394, 9.84, 19.975], [10.113, 4.013, 16.145], [9.606, 0.372, 23.287], [3.24, 9.123, 23.007], [2.916, 0.371, 24.822], [3.241, 5.622, 23.006], [0.515, 2.119, 22.805], [8.172, 0.369, 24.814], [4.356, 0.372, 23.298], [0.389, 0.753, 16.889], [8.501, 8.18, 19.712], [1.51, 4.606, 16.906], [5.533, 9.031, 20.666], [4.357, 3.873, 23.296], [2.99, 6.041, 17.169], [6.572, 10.002, 17.772], [7.294, 2.144, 15.712], [0.517, 9.116, 22.805], [8.488, 2.12, 22.999], [1.769, 2.12, 24.391], [2.915, 7.371, 24.82], [3.207, 5.959, 13.45], [10.137, 8.997, 18.913], [7.252, 0.418, 14.397], [3.276, 3.905, 13.586], [3.319, 7.407, 14.926], [1.737, 5.597, 15.028], [4.172, 5.6, 19.613], [5.871, 6.962, 15.84], [1.924, 9.168, 20.377], [5.91, 9.848, 15.88], [9.911, 5.795, 14.188], [9.874, 8.71, 16.706], [0.593, 6.642, 16.814], [8.288, 1.921, 20.182], [6.351, 1.217, 12.525], [2.479, 0.398, 16.469], [1.951, 8.691, 16.691], [5.085, 9.026, 18.698], [1.363, 10.282, 14.24], [3.551, 1.389, 14.395], [7.832, 6.182, 13.241]]}, "structure_after_r2SCAN": {"cell_angstrom": [10.5, 10.5, 30.0], "elements": "O O Si O O O O O O O Si O O O Si Si O O Si Si O O Si Si O O Si O Si Si O Si Si Si Si Si O Si Si O Si O Si O O O O O Si O O O O O O Si O O O O O O O Si O O Si O O O O O O Hf Hf Hf O O O Hf O O O O O Hf O O O Hf Hf Hf O O O Hf O O O O O Hf O O O O O O O Hf O O O O Hf O Hf O O Hf Hf O O O Hf O O O O O Hf O Hf Hf Hf Hf O Hf O O O Hf O Hf O Th O O O Ra Ra Ra O Th Th O Ra O Th O O O O O", "tags": "10100010110100101111011010000011100011111111101011110000100000100001011122112221211122111112122221211212212122121111121221112222222111121112222111111111111111111111", "positions_angstrom": [[9.074, 8.746, 10.099], [10.096, 2.97, 6.102], [0.137, 9.048, 10.637], [10.276, 7.886, 8.225], [8.275, 9.634, 7.582], [0.673, 5.413, 7.343], [8.544, 5.18, 10.237], [6.567, 9.819, 5.437], [0.673, 5.754, 9.681], [0.948, 1.753, 12.447], [7.968, 6.648, 6.451], [6.245, 5.567, 11.113], [10.433, 0.871, 7.646], [6.603, 4.826, 8.443], [2.384, 7.075, 16.101], [10.237, 1.318, 6.092], [1.646, 5.527, 12.277], [10.058, 3.874, 13.304], [10.029, 2.333, 12.929], [1.596, 4.789, 10.901], [8.426, 7.992, 5.595], [3.539, 1.876, 11.19], [7.242, 2.518, 11.923], [3.906, 7.888, 8.001], [2.638, 2.938, 16.058], [9.047, 0.356, 5.467], [1.273, 0.52, 8.477], [5.052, 3.951, 6.621], [8.095, 9.594, 5.969], [8.754, 8.41, 8.533], [2.848, 4.163, 10.113], [3.013, 8.311, 10.936], [3.184, 2.556, 9.801], [2.573, 0.771, 5.937], [4.541, 2.48, 7.072], [5.128, 10.182, 6.102], [1.391, 7.978, 10.545], [3.838, 2.988, 14.875], [0.293, 9.312, 13.74], [2.991, 9.695, 11.746], [6.98, 4.652, 10.009], [3.135, 0.805, 18.651], [6.7, 5.412, 12.715], [6.884, 3.074, 10.411], [0.345, 3.734, 10.834], [2.347, 10.496, 7.373], [7.006, 3.807, 12.886], [4.578, 6.407, 7.852], [9.905, 4.511, 9.818], [8.824, 2.077, 11.855], [5.42, 5.874, 13.58], [1.878, 1.9, 9.086], [7.896, 7.128, 8.02], [5.435, 1.147, 6.784], [3.135, 2.264, 6.276], [9.962, 4.317, 7.064], [9.351, 9.46, 14.542], [4.354, 2.448, 8.678], [2.32, 7.533, 7.762], [6.473, 6.124, 6.094], [8.878, 5.3, 6.341], [1.109, 0.936, 5.256], [3.869, 8.457, 9.518], [0.96, 6.769, 8.237], [9.624, 3.639, 8.511], [4.681, 8.892, 6.987], [5.628, 5.337, 7.244], [3.617, 7.125, 11.793], [3.78, 10.468, 5.178], [10.428, 9.486, 12.16], [4.654, 3.174, 18.262], [0.763, 10.205, 9.726], [6.059, 5.426, 22.845], [7.314, 1.924, 24.426], [2.67, 0.886, 12.696], [9.528, 1.935, 16.34], [8.782, 5.428, 23.032], [6.06, 1.924, 22.844], [6.022, 0.175, 24.801], [6.361, 3.035, 17.252], [6.02, 7.181, 24.801], [0.659, 4.466, 18.585], [2.082, 6.393, 20.175], [9.907, 7.073, 21.237], [0.767, 3.676, 24.793], [9.898, 7.176, 23.319], [8.633, 2.95, 17.853], [8.068, 8.197, 17.856], [8.86, 6.37, 16.073], [4.543, 1.814, 19.751], [9.036, 4.969, 17.526], [7.316, 8.923, 24.426], [7.119, 7.111, 20.618], [3.534, 1.927, 23.041], [6.062, 8.921, 22.843], [9.896, 3.676, 23.318], [0.768, 0.176, 24.794], [4.532, 7.501, 21.257], [8.784, 8.925, 23.033], [4.244, 3.238, 21.029], [8.62, 0.116, 16.929], [4.646, 7.179, 23.331], [0.688, 7.81, 14.161], [8.463, 7.174, 24.849], [3.208, 3.676, 24.853], [5.213, 3.306, 15.616], [6.02, 3.678, 24.802], [9.092, 5.909, 19.308], [8.461, 3.676, 24.845], [2.059, 8.925, 24.426], [9.64, 4.012, 21.221], [0.766, 7.176, 24.794], [7.005, 4.9, 17.428], [6.967, 3.896, 20.251], [7.876, 5.29, 21.068], [9.552, 1.559, 14.309], [0.484, 5.469, 20.431], [0.81, 5.42, 22.837], [6.336, 1.274, 18.568], [2.06, 5.424, 24.425], [7.315, 5.426, 24.426], [4.785, 0.103, 21.074], [7.683, 9.71, 20.051], [10.312, 3.976, 16.11], [9.897, 0.177, 23.32], [3.532, 8.929, 23.04], [3.207, 0.177, 24.856], [3.532, 5.428, 23.039], [0.806, 1.924, 22.839], [8.463, 0.175, 24.848], [4.648, 0.177, 23.332], [0.617, 0.76, 16.818], [8.791, 8.055, 19.77], [1.727, 4.59, 16.883], [5.827, 8.856, 20.715], [4.648, 3.678, 23.329], [3.206, 6.026, 17.15], [6.84, 9.915, 17.857], [7.476, 2.055, 15.733], [0.809, 8.921, 22.838], [8.78, 1.925, 23.032], [2.061, 1.926, 24.425], [3.206, 7.176, 24.854], [3.381, 5.965, 13.45], [10.425, 8.881, 18.971], [7.403, 0.327, 14.432], [3.51, 3.911, 13.621], [3.517, 7.393, 14.916], [1.927, 5.575, 15.003], [4.514, 5.476, 19.63], [6.057, 6.902, 15.972], [2.281, 8.972, 20.387], [6.1, 9.829, 15.98], [10.077, 5.784, 14.231], [10.109, 8.701, 16.782], [0.812, 6.646, 16.761], [8.545, 1.789, 20.222], [6.513, 1.242, 12.584], [2.724, 0.4, 16.521], [2.169, 8.686, 16.676], [5.383, 8.855, 18.739], [1.514, 10.29, 14.202], [3.748, 1.378, 14.401], [8.006, 6.212, 13.214]]}, "run_times": ["melt and quench of 2 cells with the learned potential PET-MAD, 64 runs (164 atoms): 2,146 to 8,077 s each on 4 vCPUs (AMD EPYC, Intel Xeon).", "r²SCAN relaxation, 128 runs (164 atoms): 296 to 2,464 s each on 16 vCPUs (AMD EPYC, Intel Xeon).", "HSE06 single point, 4 runs (164 atoms): 992 to 1,272 s each on 16 vCPUs (Intel Xeon)."]}